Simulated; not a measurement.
{"formula": "Sr3WO6", "space_group": "C2/m", "property": "band gap under pressure", "method": {"name": "r²SCAN, from cells of slightly less and more volume with the shape and atoms relaxed, at 0 K", "program": "dft", "known_error": "In our tests of r²SCAN on nine mostly stiff crystals without moments, the gap's dE/d ln V was on average 1.0 eV from the measured one and its dE/dP 7 meV per GPa, though a soft crystal's error per GPa can be many times that."}, "notes": ["The slopes leave out spin–orbit coupling, which can change them.", "The remaining notes are on the crystal's structure and ground state.", "In a wide-gap oxide of Ti, V, Nb, Ta, Mo or W, the gap in r²SCAN is typically 0 to 15% below the measured edge of absorption, by our tests."], "structure": {"cell": {"a": 10.099, "b": 5.902, "c": 5.984, "beta": 123.55}, "sites": [["Sr", "2a", 0, 0, 0], ["Sr", "4i", 0.2445, 0, 0.7233], ["W", "2d", 0, 0.5, 0.5], ["O", "4i", 0.2878, 0, 0.1789], ["O", "8j", 0.0637, 0.2712, 0.3479]], "relaxed_in": "r²SCAN", "starting_structure": "a calculated one from the Alexandria database"}, "values": {"gap_slope_with_pressure_meV_per_GPa": 12.7, "gap_slope_with_log_volume_eV": -1.44, "least_direct_gap_slope_with_log_volume_eV": -2.53, "hydrostatic_bulk_modulus_GPa": 114}, "ground_state": {"method": "r²SCAN", "program": "dft", "energy_above_hull_meV_per_atom": 25, "band_gap_eV": 3.39, "band_gap_with_spin_orbit_eV": 3.36, "magnetic_order": "none"}, "notes_on_the_results": {"notes": ["With 2% less and more volume (steps of 0.02 in ln V), and the shape and atoms relaxed, the pressure changes by +2.38 and −2.17 GPa, which is a bulk modulus of 114 GPa. Each 1% of volume changes a by 0.35%, b by 0.39% and c by 0.21%, and the angles too.", "The r²SCAN gap changes by +28 meV when squeezed and by −29 meV when stretched, so dE/d ln V is −1.44 eV and dE/dP is 12.7 meV per GPa.", "The least direct gap changes by +50 meV when squeezed and by −51 meV when stretched, so its dE/d ln V is −2.53 eV and its dE/dP is 22.3 meV per GPa.", "The remaining notes are on the crystal's structure and ground state.", "The crystal lies 25 meV per atom above another structure of this formula, one from the Materials Project in space group P1."]}, "run_times": {"this_property": ["r²SCAN relaxation in a fixed cell, 7 runs (10 atoms, 294 k-points): from 10 s (1 step) to 15 s (4 steps) on 16 vCPUs (AMD EPYC), summing to 84 s.", "r²SCAN single point with band energies, 3 runs (10 atoms, 4×4×4 k-mesh, bands at 74 k-points): 13 to 16 s each on 4 vCPUs (AMD EPYC), summing to 42 s.", "Together these used 25 vCPU-minutes."]}}